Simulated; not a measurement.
{"formula": "KHgMnCl5", "space_group": "C2/c", "property": "band gap", "method": {"name": "HSE06, without phonons or spin–orbit coupling, but for the values that name the coupling", "program": "dft", "known_error": "We have no test on such magnets, and in our tests on 44 magnetic insulators of 3d metals HSE06 missed the measured gap by 0.7 eV on average."}, "notes": ["Whether the gap is direct is judged in the zone of the magnetic cell, which is twice as large as the crystal's primitive cell and folds its bands.", "Excitations within a partly filled d shell can absorb light far below this gap.", "That is with the moments along c, and is only an estimate, since a magnet's band edges may be other states in the two methods.", "The remaining notes are on the crystal's structure and ground state.", "r²SCAN+U+rVV10 can choose the wrong magnetic order, or give one to a crystal that really has none."], "values": {"band_gap_eV": 3.11, "gap_type": "direct", "least_direct_gap_eV": 3.11, "band_gap_with_spin_orbit_eV": 3.09, "sizes_of_the_largest_moments_within_atomic_spheres_μB": {"Mn": 4.33}}, "structure": {"cell": {"a": 8.718, "b": 11.974, "c": 9.06, "beta": 111.17}, "sites": [["K", "4e", 0, 0.3537, 0.25], ["Hg", "4a", 0, 0, 0], ["Mn", "4e", 0, 0.6825, 0.25], ["Cl", "4e", 0, 0.0899, 0.25], ["Cl", "8f", 0.1303, 0.2053, 0.6169], ["Cl", "8f", 0.1769, 0.4327, 0.9544]], "relaxed_in": "r²SCAN+U+rVV10 (U = 1.7 eV on Mn)", "starting_structure": "a calculated one from the Alexandria database"}, "ground_state": {"method": "r²SCAN+U+rVV10", "program": "dft", "energy_above_hull_meV_per_atom": 59, "band_gap_eV": 2.32, "band_gap_with_spin_orbit_eV": 2.3, "magnetic_order": "antiferromagnetic"}, "notes_on_the_results": {"notes": ["The gap with spin–orbit coupling is HSE06's, less the 0.02 eV that the coupling takes from the gap in r²SCAN+U+rVV10 on this structure."]}, "run_times": {"this_property": ["HSE06 single point with band energies (32 atoms, 8 k-points, bands at 4 k-points, spin-polarised): 77 s on 32 vCPUs (Intel Xeon)."]}}